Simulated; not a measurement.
{"formula": "VRuRhGa", "space_group": "F-43m", "property": "magnetic moments under pressure", "method": {"name": "r²SCAN, from cells of slightly less and more volume with the shape and atoms relaxed, at 0 K", "program": "dft", "known_error": "In our tests of r²SCAN on three strongly magnetic metals, the net moment's fall with pressure was within 12% of the measured one in two of them, but three times too small in YFe₂, and in 29 crystals whose d ln m/d ln V was 1 or more, another meta-GGA found no magnetic order in half, and typically differed by a factor of two in the rest."}, "notes": ["The remaining notes are on the crystal's structure and ground state.", "r²SCAN can give a metal moments that are too large, or that the real one lacks, and can choose the wrong order."], "caution": "Some of these results are doubtful; see the notes after them.", "structure": {"cell": {"a": 5.994}, "sites": [["V", "4a", 0, 0, 0], ["Ru", "4c", 0.25, 0.25, 0.25], ["Rh", "4d", 0.75, 0.75, 0.75], ["Ga", "4b", 0.5, 0.5, 0.5]], "relaxed_in": "r²SCAN", "starting_structure": "a calculated one from the Alexandria database"}, "values": {"log_moment_slope_with_log_volume": 1.64, "hydrostatic_bulk_modulus_GPa": 238}, "ground_state": {"method": "r²SCAN", "program": "dft", "energy_above_hull_meV_per_atom": 49, "magnetic_order": "ferromagnetic"}, "notes_on_the_results": {"notes": ["With 2% less and more volume (steps of 0.02 in ln V), and the shape and atoms relaxed, in the same magnetic order, the pressure changes by +4.99 and −4.54 GPa, which is a bulk modulus of 238 GPa.", "The integral of the spin density's size, which is 0.35 μB per atom, changes by −3.09% when squeezed and by +3.49% when stretched, so d ln m/d ln V is 1.64. The net moment changes by −0.002 and +0.002 μB per formula unit.", "Its elastic constants didn't settle whether the structure is mechanically stable, and these results are for it with its symmetry kept."]}, "run_times": {"this_property": ["r²SCAN relaxation in a fixed cell, 3 runs (4 atoms, 16×16×16 k-mesh, spin-polarised, 1 step): 7 to 9 s each on 16 vCPUs, summing to 23 s."]}}